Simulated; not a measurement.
{"formula": "MgRh2Ga4", "space_group": "P4_2/mnm", "property": "optical response and colour of a metal", "method": {"name": "r²SCAN", "program": "dft", "known_error": "In our tests on 21 metals, its reflectance near 633 nm missed the measured one by 4 percentage points in the median, but by 19 to 28 in copper, TiN and AuAl₂, and in an earlier test by 38 in VN."}, "notes": ["The spectrum is that of independent particles, without local fields or spin–orbit coupling. The free electrons' damping isn't calculated, but taken as 0.1 eV. The transitions between bands are smeared by 0.1 eV, and their lifetimes, which would smooth peaks and dips, are left out.", "A reflectance is a flat surface's at normal incidence, and the colour is that of its mirror reflection in daylight. They and ε are means over polarisations. The film is free-standing and has that mean ε, and the sunlight is AM1.5G. The sphere is far smaller than the wavelength, and a value for a range is a mean over photon energy. The dip is the lowest clear local minimum from 390 to 750 nm, and its place is only rough.", "The lowest plasmon is taken as the first energy at which ε₁ rises through zero with an ε₂ under 2, or under 5 if that zero is sharp. The strongest peak of energy loss can lie far higher. Over 8 eV ε₁ often grazes zero, so the plasmon can be many eV wide, and another zero could have counted. Its energy hasn't been tested against measurement."], "structure": {"cell": {"a": 8.71, "c": 2.944}, "sites": [["Mg", "2a", 0, 0, 0], ["Rh", "4f", 0.3079, 0.3079, 0], ["Ga", "8i", 0.1934, 0.5695, 0]], "relaxed_in": "r²SCAN", "starting_structure": "a calculated one from the Alexandria database"}, "values": {"unscreened_plasma_energy_of_free_electrons_eV": 4.2, "least_unscreened_plasma_energy_over_polarisations_eV": 3.78, "polarisation_of_plasmon_and_onset": "across c", "lowest_plasmon_eV": 14.51, "interband_onset_eV": null, "reflectance_percent": {"450 nm": 52, "550 nm": 47, "633 nm": 46, "650 nm": 46}, "permittivity_at_633_nm": {"ε1": 7.7, "ε2": 17}, "dip_in_reflectance": {"wavelength_nm": 660, "reflectance_percent": 45}, "interband_ε2": {"0.5 eV": 39, "0.75 eV": 31, "1 eV": 27, "1.25 eV": 18, "1.5 eV": 18, "2 eV": 17, "3 eV": 18, "5 eV": 9.4}, "colour_CIELAB": {"L*": 74, "a*": 0, "b*": -5, "C*": 5}, "sunlight_absorbed_by_an_opaque_piece_percent": 47, "daylight_through_a_10_nm_film_percent": 23, "width_of_hyperbolic_range_eV": 0.0, "absorption_of_a_small_sphere_in_water_um2_per_um3": {"400 to 700 nm": 11, "700 to 1350 nm": 6.5}, "mean_interband_ε2_from_800_to_2500_nm": 25}, "ground_state": {"method": "r²SCAN", "program": "dft", "energy_above_hull_meV_per_atom": 93, "magnetic_order": "none"}, "notes_on_the_results": {"notes": ["The free electrons' plasma energy is 4.20 eV (4.4 across c and 3.8 along c). The plasmon is given for light polarised across c, where the crystal conducts best. That polarisation's ε₁ first rises through zero at 1.37 eV, but with an ε₂ of 21 that is too damped to count as a plasmon. The lowest zero that is sharp, or has little loss, is the plasmon at 14.51 eV.", "Up to 8 eV, the mean ε₂ of the transitions between bands has a local peak of 20 at 2.7 eV. For light polarised across c, the ε₂ of the transitions between bands is already over 1 at 0.3 eV, the lowest energy that is looked at, so no onset is given. A clear window, in which it stays under 1 just above the plasmon, is looked for only where the plasmon lies under 5 eV.", "At 633 nm, depending on the polarisation, it reflects 47% across c and 43% along c, a contrast of 4 points.", "The absorption of a small sphere of it in water has no strong, clear peak between 0.5 and 5 eV, but rises to 57 μm² per μm³ by 5 eV. The sphere's plasmon needs ε₁ near −3.5 and a small ε₂.", "From 2.69 eV to 4.23 eV, ε₁ is negative for one polarisation and positive for another, and that is the widest of several such stretches. But to count as hyperbolic it has to be larger in size than ε₂ in both, and no such range is 0.05 eV wide. Within that stretch it comes nearest at 3.61 eV, where ε is −4.4 + 16i across c and 5.5 + 20i along c."]}, "run_times": {"this_property": ["r²SCAN single point with independent-particle optics (14 atoms, 256 k-points, 186 bands, k·p interpolation between the k-points): 5.3 min on 4 vCPUs (Intel Xeon)."]}}